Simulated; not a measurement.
{"formula": "Zr3Ni3PdAs4", "space_group": "Pm", "property": "orbital make-up of the electronic states", "method": {"name": "r²SCAN, with Löwdin's projections of the states", "program": "our DFT code", "known_error": "In our tests on 61 crystals, our DFT code and VASP agreed within 0.05 eV on a centre and 1 point on a share nine times in ten, but another choice of orbitals often changes a share by 10 to 60% of itself, and typically moves a centre by 0.1 eV, or by 0.3 for an early metal's d and 0.7 for a metal's p."}, "notes": ["Our DFT code projects the states on free atoms' orbitals, made orthogonal by Löwdin's method, and our own script averages over energy, so counts and shares are approximate.", "A shell's centre is the mean energy of the middle 80% of its filled states, over all its element's atoms, and its marks are the means around their 10% and 90% points. Its count includes its share of the bonds, so a formally empty shell has one too.", "Energies are from the Fermi level, and states are counted down to −12 eV, or −17 for Zr 4d, As 4s and As 4p. A shell may have gaps between its marks, so its centre is a mean and needn't be a level. Weight in a distant band can pull a mark far out, and the centre too.", "Densities of states are of both spins, and are converged to about 5%, except beside narrow peaks and in dips. Those at the Fermi level are averaged over about 0.1 eV, so beside a steep edge they take in its tail.", "The rest of the states lies in shells that aren't named, such as most elements' outer s, or in no orbital, as between the atoms. Most metals' empty p shells aren't projected on, so their neighbours' counts and shares take in part of that weight."], "values": {"filled_shells": {"Zr 4d": {"electrons_per_atom": 3.1, "centre_eV": -2.97, "lower_mark_eV": -7.7, "upper_mark_eV": -0.7}, "Ni 3d": {"electrons_per_atom": 8.9, "centre_eV": -2.15, "lower_mark_eV": -3.9, "upper_mark_eV": -1.0}, "Pd 4d": {"electrons_per_atom": 9.1, "centre_eV": -4.13, "lower_mark_eV": -5.8, "upper_mark_eV": -2.0}, "As 4s": {"electrons_per_atom": 1.6, "centre_eV": -12.11, "lower_mark_eV": -12.9, "upper_mark_eV": -8.3}, "As 4p": {"electrons_per_atom": 3.8, "centre_eV": -4.27, "lower_mark_eV": -6.3, "upper_mark_eV": -1.4}}, "states_at_the_fermi_level_per_eV_per_atom": 0.17, "mean_states_per_eV_per_atom_in_ranges_from_the_fermi_level": {"−1.5 to 0 eV": 0.66, "−0.3 to 0 eV": 0.17, "0 to 0.3 eV": 0.52, "0 to 1.5 eV": 0.49}, "shares_at_the_fermi_level_percent": {"Zr 4d": 45, "Ni 3d": 28, "As 4p": 16, "Pd 4d": 5, "As 4s": 1, "the rest": 5}, "states_at_the_fermi_level_per_eV_per_atom_of_its_element": {"Zr 4d": 0.28, "Ni 3d": 0.17, "Pd 4d": 0.093, "As 4s": 0.005, "As 4p": 0.072}}, "structure": {"cell": {"a": 6.489, "b": 3.839, "c": 7.338, "beta": 90.4}, "sites": [["Zr", "1a", 0, 0, 0], ["Zr", "1a", 0.4916, 0, 0.1403], ["Zr", "1b", 0.5439, 0.5, 0.514], ["Ni", "1a", 0.3982, 0, 0.7619], ["Ni", "1a", 0.8863, 0, 0.3765], ["Ni", "1b", 0.1741, 0.5, 0.2638], ["Pd", "1b", 0.6664, 0.5, 0.8853], ["As", "1a", 0.2491, 0, 0.4522], ["As", "1a", 0.7972, 0, 0.684], ["As", "1b", 0.2731, 0.5, 0.9267], ["As", "1b", 0.7962, 0.5, 0.2134]], "relaxed_in": "r²SCAN", "starting_structure": "a calculated one from the Open Quantum Materials Database"}, "ground_state": {"method": "r²SCAN", "program": "our DFT code", "energy_above_hull_meV_per_atom": 51, "magnetic_order": "none"}, "notes_on_the_results": {"notes": ["Within 1.5 eV of the Fermi level the density of states, per eV and atom and averaged over about 0.1 eV, is highest (1.12) at the lower end of that range. Within 1.5 eV of the Fermi level it is lowest (0.15) at −0.05 eV."]}, "run_times": {"this_property": ["Our DFT code, r²SCAN single point with density of states (11 atoms, 270 k-points, 1,530-point k-mesh for the density of states): 99 s on 16 vCPUs (AMD EPYC)."]}}